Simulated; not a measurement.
{"formula": "SrNpO3", "space_group": "Imma", "property": "relaxed structure and formation energy", "method": {"name": "r²SCAN+U (U = 1 eV on Np)", "program": "dft", "known_error": "On 18 oxides and halides of Np and Pu in our tests, each left out of the fit of its elements' energies, it missed measured formation enthalpies by 0.04 eV per atom on average, but, partly against estimated enthalpies, it put some halides 0.05 to 0.27 too low."}, "notes": ["A learned potential took the relaxation's first steps, and DFT finished it. No distortion of lower symmetry was looked for, except any that an order of spins or orbitals brings, so the crystal may be unstable against one.", "The values with spin–orbit coupling rest on a further run, with no atom moved and the spins started along c. All the others leave it out.", "The hull is built from a list of measured and predicted phases of these elements, in the same method. Most of those were relaxed by a learned potential and then loosely by DFT, which in a few left the potential's cell as it was.", "The energies of the metals with a U, and of O₂, F₂ and Cl₂, each have a shift that is fitted to measured formation enthalpies.", "A label such as O1 counts that element's sites, in the structure's order.", "The formation energy is relative to fcc Sr (ferromagnetic in r²SCAN, unlike the real metal; the moments lower that metal by about 8 meV per Sr atom), Np's fitted energy and O₂'s fitted energy.", "The moments on neptunium are the spins alone, without the orbital moment, which opposes the spin and is usually as large or larger. The real moments on neptunium, and their order, may be quite different, or they may vanish.", "Neptunium has no stable isotope, so this crystal is radioactive.", "The formation energy isn't corrected for spin–orbit coupling.", "In our tests on NpO₂ and PuO₂, the gap in r²SCAN+U was 0.9 to 1.4 eV too narrow (against the measured gaps in McCleskey et al., J. Appl. Phys. 113, 013515, 2013).", "With spin–orbit coupling a gap in r²SCAN+U is usually too narrow, so it needn't be nearer the real one than the gap without.", "r²SCAN+U can choose the wrong magnetic order, or give one to a crystal that really has none."], "caution": "Some of these results are doubtful; see the notes after them.", "values": {"formation_energy_eV_per_atom": -3.425, "energy_above_hull_meV_per_atom": 26, "band_gap_eV": 2.35, "gap_is_direct": true, "least_direct_gap_eV": 2.35, "density_g_per_cm3": 7.68, "volume_Å3_per_atom": 16.11, "magnetic_order": "antiferromagnetic", "kind_of_order_is_decided_in_this_method": true, "net_moment_μB_per_formula_unit": 0.0, "band_gap_with_spin_orbit_eV": 2.14, "dimensions_of_bonding": 3, "is_polar": false, "nearest_neighbours_Å": {"Np–O": 2.24, "Sr–O": 2.49}, "neighbours": {"Sr": "7 O (1 at 2.49, 4 at 2.60 and 2 at 3.18 Å) [5 more O at 3.55 to 3.61 Å]", "Np": "6 O (4 at 2.24 and 2 at 2.26 Å) [NpO₆ octahedron, angles 86 to 94°]", "O1": "2 Np at 2.26 Å (144° apart) and 3 Sr (1 at 2.49 and 2 at 3.18 Å)", "O2": "2 Np at 2.24 Å (150° apart) and 2 Sr at 2.60 Å"}, "shortest_distances_of_other_pairs_Å": {"Sr–Np": 3.62}, "lowest_mixture_of_other_formulas": [{"formula": "Sr2NpO4", "space_group": "Pbam", "share_of_atoms": 0.7, "formation_energy_eV_per_atom": -3.36, "structure_is_from": "OQMD"}, {"formula": "NpO2", "space_group": "Fm-3m", "share_of_atoms": 0.3, "formation_energy_eV_per_atom": -3.662, "structure_is_from": "the Materials Project"}], "energy_above_that_mixture_meV_per_atom": 26}, "structure": {"cell": {"a": 6.13, "b": 8.607, "c": 6.106}, "sites": [["Sr", "4e", 0, 0.25, 0.4763], ["Np", "4a", 0, 0, 0], ["O", "4e", 0, 0.25, 0.8846], ["O", "8g", 0.25, 0.0667, 0.25]], "relaxed_in": "r²SCAN+U (U = 1 eV on Np)", "before_relaxation": {"source": "a calculated one, made by putting other elements into a structure from the Materials Project or the Crystallography Open Database and relaxing it with the learned potential PET-OMat", "space_group": "Imma", "cell": {"a": 6.116, "b": 8.594, "c": 6.103}, "sites": [["Sr", "4e", 0, 0.25, 0.4793], ["Np", "4a", 0, 0, 0], ["O", "4e", 0, 0.25, 0.8909], ["O", "8g", 0.25, 0.0627, 0.25]]}}, "notes_on_the_results": {"notes": ["Through its 7 O, Sr shares edges with 4 Sr and 6 Np, and corners with 2 Sr and 2 Np. Through its 6 O, Np shares edges with 6 Sr, and corners with 2 Sr and 6 Np (Np–O–Np 144 to 150°).", "Another structure of this formula, one from OQMD in space group Pnma, lies 20 meV per atom below the crystal. That structure has a formation energy of −3.445 eV per atom and 15.9 Å³ per atom, and is listed with 20 atoms in its primitive cell. On its own mesh of k-points, that structure's gap is 1.7 eV in r²SCAN+U (a full calculation may find another magnetic order, and a gap that differs by about 1 eV).", "Occupations of the f shells' natural orbitals, out of 1 for each spin, with U = 1 eV on Np: Np, majority 0.99 × 3, 0.14 × 2, 0.13, 0.00 and minority 0.11, 0.10 × 2, 0.04 × 2, 0.03, 0.00. These 5f orbitals are found without spin–orbit coupling, which would mix them, so the real states are combinations of them.", "The electrons with a U may settle in several states, and this is the lowest that a search found in this cell.", "The band gap is direct, at Γ."]}, "run_times": {"relaxation_and_ground_state": ["r²SCAN+U single point, 14 runs: from 13 s (10 atoms, 4×4×4 k-mesh, light settings) to 2.5 min (20 atoms, 32 k-points, spin-polarised, light settings) on 4 vCPUs (Intel Xeon), summing to 15 min.", "r²SCAN+U single point (10 atoms, 6×6×6 k-mesh, spin-polarised): 38 s on 16 vCPUs (Intel Xeon).", "r²SCAN+U search for the lowest filling of the orbitals, 2 runs (10 atoms, 16 k-points, spin-polarised, light settings): 19 to 78 s each on 4 vCPUs (Intel Xeon).", "r²SCAN+U relaxation (10 atoms, 4×4×4 k-mesh, spin-polarised, 6 steps): 2.1 min on 4 vCPUs (Intel Xeon).", "r²SCAN+U single point with band energies, 2 runs (10 atoms, 6×6×6 k-mesh, spin-polarised): 40 s (bands at 5 k-points) and 47 s (bands at 134 k-points) on 16 vCPUs (Intel Xeon).", "r²SCAN+U single point with band energies (10 atoms, 48 k-points, bands at 13 k-points, spin-polarised): 48 s on 4 vCPUs (Intel Xeon).", "r²SCAN+U+SOC single point with band energies, 2 runs (10 atoms, 48 k-points): 49 s (bands at 13 k-points) and 99 s (with a search for the band edges over many further k-points) on 16 vCPUs (Intel Xeon).", "Together these used 2.5 vCPU-hours."]}}